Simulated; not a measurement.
{"formula": "Na2Y2HfS6", "space_group": "C2/m", "property": "Bader charges", "method": {"name": "r²SCAN, with Bader's analysis of the density", "program": "our DFT code", "known_error": "In our tests on over 100 crystals, our DFT code's and VASP's mean charges of an element differed by 0.01 e in the median, and by about 0.3 e at most, in perchlorates, where our DFT code's match a calculation with all the electrons."}, "notes": ["A Bader charge is not an oxidation state: in a salt it's usually smaller, and in an alloy it also counts how the atoms share the space.", "Our own script averages the atoms' charges, and gives any maximum of the density on a bond between two like atoms of a non-metal or metalloid to those atoms.", "The values leave out spin–orbit coupling.", "The remaining notes are on the crystal's structure and ground state.", "The gap in r²SCAN is typically 20 to 30% too narrow, by our tests."], "values": {"mean_charges_e": {"Na": 0.87, "Y": 2.03, "Hf": 2.29, "S": -1.35}, "mean_basin_volumes_Å3": {"Na": 9.5, "Y": 14.2, "Hf": 12.3, "S": 33.2}}, "structure": {"cell": {"a": 6.761, "b": 11.577, "c": 7.036, "beta": 108.66}, "sites": [["Na", "4g", 0, 0.1693, 0], ["Y", "4h", 0, 0.3341, 0.5], ["Hf", "2c", 0, 0, 0.5], ["S", "4i", 0.2378, 0, 0.2813], ["S", "8j", 0.2304, 0.1587, 0.7201]], "relaxed_in": "r²SCAN", "starting_structure": "a calculated one from the Alexandria database"}, "ground_state": {"method": "r²SCAN", "program": "our DFT code", "energy_above_hull_meV_per_atom": 11, "magnetic_order": "none"}, "run_times": {"this_property": ["Our DFT code, r²SCAN single point with Bader charges (11 atoms, 160 k-points): 16 s on 4 vCPUs (AMD EPYC)."]}}